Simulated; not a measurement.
{"material": "amorphous SiO₂/largely crystalline HfO₂ with an oxide layer of 75% Li and 25% Na", "family": "dipole layers between amorphous silica and largely crystalline hafnia", "design": {"dopant": "Li", "codopant": "Na", "share": 25}, "added_cations_1e14_per_cm2": {"Li": 5.44, "Na": 1.81}, "method": "Learned potentials made this structure. NEP89 quenched the two films, and PET-MAD relaxed them, and then, with every mass set to 25 u, melted the middle of the stack at 5000 K, held it at 3200 K for 4.5 ps, cooled it to 1400 K in 9 ps and then to 100 K, and relaxed it. r²SCAN at 500 eV (PAW, Γ point, dipole correction) then relaxed it for up to 12 steps, towards 0.12 eV/Å. Atoms tagged 0 stayed where the potentials put them, and those tagged 2 moved as one body. The undoped stacks' and crystalline oxides' values were calculated beforehand in the DFT code, with the same PAW files. A threshold shift is the vacuum step of a blank, which is the same stack with a layer of HfO₂, less this stack's.", "check_against_measurements": "This method missed its check: for six elements, differences between mean shifts were 0.32 V off, where 0.25 was allowed and predicting no change gives 0.44. That supports a large change's direction, and not its size. The other quantities are unchecked. No measured shift was compared for Li. No measured shift was compared for Na.", "limits": "There is no silicon channel, gate metal or fixed charge, and the layer was put at the interface by hand. The potentials have no explicit long-range electrostatics. PET-MAD's energies favour large dipoles more than r²SCAN's do, so it probably exaggerates differences between layers. The slab's free faces can set its gap. The melt's height is fixed by an assumed volume for each oxide, which the added thickness mostly repeats.", "note": "This is one small glass. Its step scatters from glass to glass by 0.6 to 1.2 V, depending on the layer, so only the mean of many is a prediction. A state's shares are as the DFT code divides it among the atoms, and another division would give other shares.", "zero_of_the_shifts": "The blank only adds HfO₂ to HfO₂, which should shift nothing, yet its vacuum step lies 0.26 ± 0.05 V from that of the stack with no layer, for an unknown cause. So the zero of these shifts is unsure by about that much, and those from the blank were mostly more negative than the measured ones.", "threshold_shift_of_all_cells_V": {"mean": -1.028, "standard_error": 0.078, "cells": 127, "mean_from_the_stack_with_no_layer": -0.762}, "r2SCAN": {"vacuum_step_hafnia_less_silica_eV": -0.032, "slab_gap_eV": 4.197, "highest_filled_state_shares": {"O": 0.95, "Si": 0.0, "Hf": 0.04, "Na": 0.0, "Li": 0.0}, "lowest_empty_state_shares": {"O": 0.61, "Si": 0.18, "Hf": 0.13, "Na": 0.04, "Li": 0.04}, "threshold_shift_V": -0.742, "largest_force_left_eV_per_angstrom": 0.118, "dopants": {"Li": {"effective_coordination_number": 3.05, "oxygen_bond_angstrom": 1.946, "share_of_its_oxygens_on_Si": 0.6, "share_of_its_oxygens_on_Hf": 0.53}, "Na": {"effective_coordination_number": 4.86, "oxygen_bond_angstrom": 2.407, "share_of_its_oxygens_on_Si": 0.5, "share_of_its_oxygens_on_Hf": 0.6}}, "Si_O_Si_bridges": 43, "oxygens_on_one_Si": 11, "O_O_bonds": 0}, "structure_from_the_learned_potentials": {"cell_angstrom": [10.5, 10.5, 28.0], "elements": "O O O O O O Si O O O O Si O Si O O O O O O Si Si O O O Si O O Si Si O O Si O O O Si Si O O O Si O Si O Si O O O O O Si Si Si O O Si Si O Si O Si O Si O O O Si O O O Si O O O Hf O O O Hf Hf Hf O O O Hf Hf O O O O O O O O O O O Hf O O Hf O Hf O Hf O O Hf Hf O O Hf O O Hf Hf Hf O O O O O Hf Hf Hf O O O O O O Hf O O O Hf Hf O O Hf Hf O O Na Li O Li Li O Li O O Li Li Na", "tags": "100011010110110101000100011010111101001101001011100110001101101100100010121122221211212212122221111112212112212121122112222121111212211211122212111111111111", "positions_angstrom": [[0.191, 4.522, 13.448], [0.661, 9.747, 8.446], [6.392, 0.08, 6.181], [7.056, 6.276, 8.07], [9.345, 1.026, 12.066], [6.586, 4.335, 9.86], [3.548, 4.322, 8.692], [5.481, 9.398, 15.458], [1.014, 5.761, 5.823], [2.573, 8.193, 9.999], [8.72, 6.962, 13.347], [2.032, 4.522, 6.122], [5.637, 6.972, 16.48], [7.394, 8.944, 10.018], [0.21, 8.219, 6.328], [8.709, 1.993, 9.699], [8.786, 9.761, 7.17], [3.397, 5.711, 9.59], [6.623, 9.384, 8.595], [3.448, 2.837, 9.34], [7.683, 5.137, 9.001], [5.239, 7.78, 15.158], [4.848, 4.446, 7.723], [6.923, 8.059, 6.245], [3.56, 4.6, 5.47], [9.864, 6.922, 9.672], [4.832, 3.994, 11.736], [0.083, 6.417, 8.234], [1.829, 9.65, 9.656], [8.781, 2.547, 8.195], [8.907, 8.293, 9.706], [2.634, 3.79, 13.098], [2.244, 6.381, 10.676], [6.174, 7.26, 13.861], [0.452, 0.403, 6.067], [0.9, 2.47, 11.675], [10.4, 6.648, 6.624], [6.131, 1.59, 6.748], [1.071, 10.36, 10.934], [0.59, 7.03, 10.745], [1.228, 3.154, 5.673], [1.198, 3.931, 12.314], [7.602, 1.926, 7.307], [0.953, 1.858, 6.634], [1.513, 4.879, 11.05], [5.069, 4.354, 6.116], [8.776, 5.765, 10.026], [6.414, 8.017, 10.843], [7.107, 2.505, 11.675], [2.431, 1.623, 7.243], [10.278, 2.245, 7.688], [0.497, 0.943, 11.991], [8.107, 1.37, 11.05], [3.51, 1.493, 8.435], [5.62, 2.829, 5.796], [5.017, 1.381, 7.901], [7.416, 6.096, 13.598], [6.419, 3.981, 11.439], [8.871, 6.285, 6.138], [3.864, 4.813, 12.766], [0.896, 0.554, 13.507], [7.275, 6.494, 6.479], [6.996, 5.227, 12.276], [2.239, 7.139, 15.384], [2.263, 4.556, 7.734], [8.531, 4.134, 8.063], [7.503, 10.39, 10.81], [10.399, 9.663, 7.0], [6.222, 5.468, 5.724], [3.064, 0.186, 9.245], [3.359, 6.276, 12.055], [7.186, 9.444, 7.06], [2.274, 7.529, 16.964], [4.056, 10.274, 22.518], [4.503, 9.181, 18.206], [9.434, 6.911, 18.09], [9.292, 2.627, 20.516], [7.552, 7.833, 22.472], [7.558, 10.276, 22.521], [5.803, 3.874, 22.1], [5.986, 2.465, 18.373], [7.555, 1.216, 20.995], [7.626, 1.271, 18.984], [8.528, 9.514, 14.537], [4.053, 2.581, 22.468], [7.389, 10.354, 15.836], [4.058, 6.461, 20.995], [9.305, 0.097, 20.707], [7.445, 9.124, 17.69], [4.052, 5.024, 22.526], [0.646, 6.348, 18.929], [2.298, 2.62, 20.515], [0.558, 5.02, 22.53], [9.3, 7.874, 20.515], [5.807, 0.098, 20.703], [9.676, 6.218, 16.28], [7.67, 3.512, 17.749], [9.333, 3.125, 15.85], [1.904, 1.12, 15.143], [7.565, 6.612, 18.849], [2.205, 5.458, 15.744], [5.808, 9.126, 22.093], [5.801, 2.624, 20.512], [3.609, 3.747, 15.705], [7.553, 5.025, 22.53], [9.523, 2.647, 17.965], [3.784, 1.67, 15.27], [0.548, 2.578, 22.471], [9.302, 3.875, 22.105], [5.841, 7.72, 18.324], [5.807, 5.345, 20.71], [4.137, 1.464, 18.669], [7.555, 6.464, 21.0], [4.14, 6.488, 18.874], [4.53, 4.888, 14.23], [2.309, 9.123, 22.093], [0.559, 6.458, 20.998], [9.067, 10.18, 18.508], [3.674, 7.619, 14.735], [2.314, 7.87, 20.508], [7.548, 2.582, 22.473], [4.062, 7.831, 22.466], [9.306, 5.348, 20.718], [2.431, 5.83, 18.069], [4.055, 1.212, 20.993], [0.154, 4.583, 15.589], [0.331, 4.073, 17.683], [10.176, 8.702, 17.893], [0.16, 1.137, 18.847], [0.564, 7.829, 22.465], [3.179, 4.037, 17.663], [2.307, 5.342, 20.708], [9.306, 9.127, 22.098], [9.02, 0.77, 16.858], [6.065, 1.071, 16.963], [0.556, 10.27, 22.524], [7.29, 3.298, 15.667], [4.256, 0.169, 17.03], [5.443, 3.514, 16.575], [2.303, 0.094, 20.704], [0.554, 1.21, 20.998], [2.304, 3.874, 22.1], [1.562, 2.961, 15.576], [5.808, 7.873, 20.508], [4.754, 7.753, 9.172], [5.24, 7.382, 12.101], [7.491, 5.007, 14.768], [7.942, 8.636, 13.043], [9.692, 7.906, 14.88], [7.373, 1.572, 14.698], [9.039, 0.781, 13.952], [1.006, 7.435, 14.445], [2.252, 0.007, 16.682], [2.466, 2.609, 18.646], [0.018, 6.577, 12.964], [1.93, 9.115, 18.553]]}, "structure_after_r2SCAN": {"cell_angstrom": [10.5, 10.5, 28.0], "elements": "O O O O O O Si O O O O Si O Si O O O O O O Si Si O O O Si O O Si Si O O Si O O O Si Si O O O Si O Si O Si O O O O O Si Si Si O O Si Si O Si O Si O Si O O O Si O O O Si O O O Hf O O O Hf Hf Hf O O O Hf Hf O O O O O O O O O O O Hf O O Hf O Hf O Hf O O Hf Hf O O Hf O O Hf Hf Hf O O O O O Hf Hf Hf O O O O O O Hf O O O Hf Hf O O Hf Hf O O Na Li O Li Li O Li O O Li Li Na", "tags": "100011010110110101000100011010111101001101001011100110001101101100100010121122221211212212122221111112212112212121122112222121111212211211122212111111111111", "positions_angstrom": [[0.229, 4.531, 13.299], [0.661, 9.747, 8.446], [6.392, 0.08, 6.181], [7.056, 6.276, 8.07], [9.349, 1.038, 12.014], [6.593, 4.284, 9.797], [3.548, 4.322, 8.692], [5.58, 9.398, 15.273], [1.014, 5.761, 5.823], [2.57, 8.182, 9.949], [8.778, 6.944, 13.161], [2.032, 4.522, 6.122], [5.716, 6.964, 16.304], [7.381, 8.919, 10.009], [0.21, 8.219, 6.328], [8.693, 1.96, 9.679], [8.786, 9.761, 7.17], [3.423, 5.746, 9.526], [6.623, 9.384, 8.595], [3.448, 2.837, 9.34], [7.683, 5.137, 9.001], [5.323, 7.785, 14.996], [4.848, 4.446, 7.723], [6.923, 8.059, 6.245], [3.56, 4.6, 5.47], [9.857, 6.918, 9.671], [4.814, 4.001, 11.596], [0.083, 6.417, 8.234], [1.832, 9.645, 9.639], [8.781, 2.547, 8.195], [8.892, 8.278, 9.681], [2.647, 3.767, 12.923], [2.248, 6.4, 10.602], [6.259, 7.262, 13.707], [0.452, 0.403, 6.067], [0.891, 2.473, 11.506], [10.4, 6.648, 6.624], [6.131, 1.59, 6.748], [1.071, 10.34, 10.908], [0.594, 7.048, 10.72], [1.228, 3.154, 5.673], [1.206, 3.929, 12.157], [7.602, 1.926, 7.307], [0.953, 1.858, 6.634], [1.517, 4.881, 10.89], [5.069, 4.354, 6.116], [8.778, 5.758, 10.023], [6.388, 7.977, 10.792], [7.051, 2.453, 11.627], [2.431, 1.623, 7.243], [10.278, 2.245, 7.688], [0.492, 0.966, 11.908], [8.087, 1.341, 11.031], [3.51, 1.493, 8.435], [5.62, 2.829, 5.796], [5.017, 1.381, 7.901], [7.482, 6.084, 13.456], [6.405, 3.94, 11.369], [8.871, 6.285, 6.138], [3.861, 4.81, 12.638], [0.896, 0.622, 13.425], [7.275, 6.494, 6.479], [7.022, 5.166, 12.185], [2.338, 7.135, 15.204], [2.263, 4.556, 7.734], [8.531, 4.134, 8.063], [7.496, 10.354, 10.81], [10.399, 9.663, 7.0], [6.222, 5.468, 5.724], [3.064, 0.186, 9.245], [3.333, 6.279, 11.972], [7.186, 9.444, 7.06], [2.386, 7.545, 16.779], [4.144, 10.294, 22.326], [4.622, 9.186, 18.023], [9.514, 6.977, 17.916], [9.38, 2.647, 20.325], [7.64, 7.853, 22.281], [7.646, 10.296, 22.329], [5.891, 3.894, 21.909], [6.086, 2.481, 18.191], [7.643, 1.236, 20.804], [7.717, 1.285, 18.792], [8.626, 9.484, 14.401], [4.142, 2.601, 22.276], [7.482, 10.35, 15.678], [4.146, 6.481, 20.803], [9.393, 0.117, 20.515], [7.567, 9.104, 17.522], [4.141, 5.044, 22.334], [0.712, 6.385, 18.735], [2.386, 2.64, 20.324], [0.646, 5.04, 22.339], [9.388, 7.894, 20.323], [5.895, 0.118, 20.512], [9.786, 6.235, 16.129], [7.775, 3.515, 17.575], [9.448, 3.138, 15.691], [2.048, 1.154, 14.98], [7.649, 6.61, 18.67], [2.306, 5.465, 15.58], [5.896, 9.146, 21.901], [5.889, 2.644, 20.321], [3.724, 3.751, 15.572], [7.641, 5.045, 22.338], [9.625, 2.666, 17.805], [3.916, 1.704, 15.066], [0.636, 2.598, 22.279], [9.39, 3.895, 21.913], [5.93, 7.7, 18.148], [5.895, 5.365, 20.519], [4.231, 1.479, 18.479], [7.643, 6.484, 20.809], [4.237, 6.494, 18.685], [4.57, 4.896, 14.071], [2.397, 9.143, 21.902], [0.647, 6.478, 20.806], [9.17, 10.204, 18.336], [3.767, 7.629, 14.538], [2.402, 7.89, 20.317], [7.636, 2.602, 22.282], [4.15, 7.851, 22.274], [9.394, 5.368, 20.526], [2.508, 5.852, 17.909], [4.143, 1.232, 20.801], [0.264, 4.593, 15.46], [0.45, 4.086, 17.531], [10.294, 8.749, 17.706], [0.266, 1.157, 18.658], [0.652, 7.849, 22.273], [3.291, 4.068, 17.513], [2.395, 5.362, 20.516], [9.394, 9.147, 21.906], [9.108, 0.779, 16.686], [6.165, 1.076, 16.79], [0.644, 10.29, 22.332], [7.412, 3.289, 15.502], [4.368, 0.174, 16.874], [5.564, 3.516, 16.393], [2.391, 0.114, 20.513], [0.642, 1.23, 20.806], [2.392, 3.894, 21.909], [1.677, 2.965, 15.462], [5.896, 7.893, 20.317], [4.76, 7.718, 9.131], [5.182, 7.424, 12.064], [7.577, 5.023, 14.646], [7.931, 8.601, 12.973], [9.787, 7.9, 14.713], [7.505, 1.562, 14.537], [9.2, 0.767, 13.912], [1.103, 7.407, 14.258], [2.365, 0.055, 16.518], [2.544, 2.615, 18.453], [0.081, 6.567, 12.824], [2.029, 9.146, 18.359]]}, "run_times": ["melt and quench of 2 cells with the learned potential PET-MAD, 64 runs (156 atoms): 2,222 to 4,991 s each on 4 vCPUs (AMD EPYC, Intel Xeon).", "r²SCAN relaxation, 127 runs (156 atoms): 95 to 758 s each on 16 vCPUs (AMD EPYC, Intel Xeon).", "HSE06 single point, 4 runs (156 atoms): 324 to 595 s each on 16 vCPUs (AMD EPYC, Intel Xeon)."]}